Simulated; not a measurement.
{"series": "on hydroxylated hexagonal La₂O₃(0001), with 10.0 OH per nm²: first M(NMe₂)₄ binds at O–H and loses NMe₂ as HNMe₂; and in this step the grafted group loses NMe₂ as HNMe₂ to another O–H", "what_changes": "the central atom M", "about": "These values are gathered from the members' own records, and the series may have further members that aren't given here. A pair of members is compared in the methods that have both. The methods disagree on it if two put it in opposite orders, each by more than any stated margin, and it's otherwise too close to tell if one is within that margin. Signs are counted likewise. A percentage is null where the mean size is within the margin. Agreement between methods doesn't show that they're right.", "quantities": [{"quantity": "the barrier from the lowest earlier minimum on the surface to the saddle, in eV", "methods_and_checks": ["Plane-wave PAW DFT on slabs in the DFT code, with no zero-point terms. A learned potential proposed the structures, r²SCAN+rVV10 converged them, and any other method is a single point on those. This sort of step missed our check against measurements. Against 4 measured apparent activation energies, of silanes with silica's OH and of water with Al–CH₃, with zero-point terms added, r²SCAN+rVV10 was off by 0.27 eV on average (31% of their mean size), and too low in 2. On the same structures the error was 0.26 eV (30%) in HSE06-D3(BJ), 0.28 eV (33%) in rev-vdW-DF2, 0.48 eV (56%) in RPBE. Of 5 differences over 0.3 eV between those cases, r²SCAN+rVV10 had the right sign in 3, and was off by 0.45 eV (55%) on average. One reference was measured in supercritical CO₂, and one is our slope through two measured rates. No barrier of a metal precursor, or on a nitride, was checked. As a rough test of energies, one molecule's ligand exchanges in r²SCAN+rVV10 released this share of a whole cycle's measured heat, which includes the film's condensation: 72% for Al₂O₃. RPBE has no dispersion term, so can put a state that dispersion binds, as it does a large adsorbed molecule, far too high. The methods' agreement is therefore also counted without it."], "members": [{"member": "Hf", "r²SCAN+rVV10": 0.27, "HSE06-D3(BJ)": 0.24, "rev-vdW-DF2": 0.2, "RPBE": 0.18, "ωB97M-V": 0.37}, {"member": "Ti", "note": "Its own record lists a doubt.", "r²SCAN+rVV10": 0.18, "HSE06-D3(BJ)": 0.25, "rev-vdW-DF2": 0.13, "RPBE": 0.18, "ωB97M-V": 0.33}, {"member": "Zr", "r²SCAN+rVV10": 0.27, "HSE06-D3(BJ)": 0.24, "rev-vdW-DF2": 0.21, "RPBE": 0.18, "ωB97M-V": 0.36}], "agreement": {"margin": 0.03, "all methods but RPBE": {"on_each_member's_sign": {"agree": 3, "disagree": 0}, "on_each_pair's_order": {"agree": 0, "disagree": 0, "too_close_to_tell": 3}}, "all methods": {"on_each_member's_sign": {"agree": 3, "disagree": 0}, "on_each_pair's_order": {"agree": 0, "disagree": 0, "too_close_to_tell": 3}}, "HSE06-D3(BJ) against r²SCAN+rVV10": {"on_each_member's_sign": {"agree": 3, "disagree": 0}, "on_each_pair's_order": {"agree": 0, "disagree": 0, "too_close_to_tell": 3}, "mean_difference": 0.00333, "mean_absolute_difference_as_percent_of_the_mean_size": 18.1, "mean_absolute_difference_in_changes_between_members_as_percent_of_their_mean_size": 111.1}, "rev-vdW-DF2 against r²SCAN+rVV10": {"on_each_member's_sign": {"agree": 3, "disagree": 0}, "on_each_pair's_order": {"agree": 2, "disagree": 0, "too_close_to_tell": 1}, "mean_difference": -0.06, "mean_absolute_difference_as_percent_of_the_mean_size": 25.0, "mean_absolute_difference_in_changes_between_members_as_percent_of_their_mean_size": 22.2}, "ωB97M-V against r²SCAN+rVV10": {"on_each_member's_sign": {"agree": 3, "disagree": 0}, "on_each_pair's_order": {"agree": 1, "disagree": 0, "too_close_to_tell": 2}, "mean_difference": 0.113, "mean_absolute_difference_as_percent_of_the_mean_size": 47.2, "mean_absolute_difference_in_changes_between_members_as_percent_of_their_mean_size": 66.7}, "RPBE against r²SCAN+rVV10": {"on_each_member's_sign": {"agree": 3, "disagree": 0}, "on_each_pair's_order": {"agree": 0, "disagree": 0, "too_close_to_tell": 3}, "mean_difference": -0.06, "mean_absolute_difference_as_percent_of_the_mean_size": 25.0, "mean_absolute_difference_in_changes_between_members_as_percent_of_their_mean_size": 100.0}}}, {"quantity": "the largest rise on the whole way from the reactants to the products, any desorption included, in eV", "methods_and_checks": ["Plane-wave PAW DFT on slabs in the DFT code, with no zero-point terms. A learned potential proposed the structures, r²SCAN+rVV10 converged them, and any other method is a single point on those. This sort of step missed our check against measurements. Against 4 measured apparent activation energies, of silanes with silica's OH and of water with Al–CH₃, with zero-point terms added, r²SCAN+rVV10 was off by 0.27 eV on average (31% of their mean size), and too low in 2. On the same structures the error was 0.26 eV (30%) in HSE06-D3(BJ), 0.28 eV (33%) in rev-vdW-DF2, 0.48 eV (56%) in RPBE. Of 5 differences over 0.3 eV between those cases, r²SCAN+rVV10 had the right sign in 3, and was off by 0.45 eV (55%) on average. One reference was measured in supercritical CO₂, and one is our slope through two measured rates. No barrier of a metal precursor, or on a nitride, was checked. As a rough test of energies, one molecule's ligand exchanges in r²SCAN+rVV10 released this share of a whole cycle's measured heat, which includes the film's condensation: 72% for Al₂O₃. RPBE has no dispersion term, so can put a state that dispersion binds, as it does a large adsorbed molecule, far too high. The methods' agreement is therefore also counted without it."], "members": [{"member": "Hf", "r²SCAN+rVV10": 0.73, "HSE06-D3(BJ)": 0.68, "rev-vdW-DF2": 0.59, "RPBE": 0.18, "ωB97M-V": 0.79}, {"member": "Ti", "note": "Its own record lists a doubt.", "r²SCAN+rVV10": 0.18, "HSE06-D3(BJ)": 0.25, "rev-vdW-DF2": 0.13, "RPBE": 0.18, "ωB97M-V": 0.33}, {"member": "Zr", "r²SCAN+rVV10": 0.72, "HSE06-D3(BJ)": 0.66, "rev-vdW-DF2": 0.59, "RPBE": 0.18, "ωB97M-V": 0.78}], "agreement": {"margin": 0.03, "all methods but RPBE": {"on_each_member's_sign": {"agree": 3, "disagree": 0}, "on_each_pair's_order": {"agree": 2, "disagree": 0, "too_close_to_tell": 1}}, "all methods": {"on_each_member's_sign": {"agree": 3, "disagree": 0}, "on_each_pair's_order": {"agree": 0, "disagree": 0, "too_close_to_tell": 3}}, "HSE06-D3(BJ) against r²SCAN+rVV10": {"on_each_member's_sign": {"agree": 3, "disagree": 0}, "on_each_pair's_order": {"agree": 2, "disagree": 0, "too_close_to_tell": 1}, "mean_difference": -0.0133, "mean_absolute_difference_as_percent_of_the_mean_size": 11.0, "mean_absolute_difference_in_changes_between_members_as_percent_of_their_mean_size": 23.6}, "rev-vdW-DF2 against r²SCAN+rVV10": {"on_each_member's_sign": {"agree": 3, "disagree": 0}, "on_each_pair's_order": {"agree": 2, "disagree": 0, "too_close_to_tell": 1}, "mean_difference": -0.107, "mean_absolute_difference_as_percent_of_the_mean_size": 19.6, "mean_absolute_difference_in_changes_between_members_as_percent_of_their_mean_size": 16.4}, "ωB97M-V against r²SCAN+rVV10": {"on_each_member's_sign": {"agree": 3, "disagree": 0}, "on_each_pair's_order": {"agree": 2, "disagree": 0, "too_close_to_tell": 1}, "mean_difference": 0.09, "mean_absolute_difference_as_percent_of_the_mean_size": 16.6, "mean_absolute_difference_in_changes_between_members_as_percent_of_their_mean_size": 16.4}, "RPBE against r²SCAN+rVV10": {"on_each_member's_sign": {"agree": 3, "disagree": 0}, "on_each_pair's_order": {"agree": 0, "disagree": 0, "too_close_to_tell": 3}, "mean_difference": -0.363, "mean_absolute_difference_as_percent_of_the_mean_size": 66.9, "mean_absolute_difference_in_changes_between_members_as_percent_of_their_mean_size": 100.0}}}, {"quantity": "the reaction energy, in eV", "methods_and_checks": ["Plane-wave PAW DFT on slabs in the DFT code, with no zero-point terms. A learned potential proposed the structures, r²SCAN+rVV10 converged them, and any other method is a single point on those. This sort of step missed our check against measurements. Against 4 measured apparent activation energies, of silanes with silica's OH and of water with Al–CH₃, with zero-point terms added, r²SCAN+rVV10 was off by 0.27 eV on average (31% of their mean size), and too low in 2. On the same structures the error was 0.26 eV (30%) in HSE06-D3(BJ), 0.28 eV (33%) in rev-vdW-DF2, 0.48 eV (56%) in RPBE. Of 5 differences over 0.3 eV between those cases, r²SCAN+rVV10 had the right sign in 3, and was off by 0.45 eV (55%) on average. One reference was measured in supercritical CO₂, and one is our slope through two measured rates. No barrier of a metal precursor, or on a nitride, was checked. As a rough test of energies, one molecule's ligand exchanges in r²SCAN+rVV10 released this share of a whole cycle's measured heat, which includes the film's condensation: 72% for Al₂O₃. RPBE has no dispersion term, so can put a state that dispersion binds, as it does a large adsorbed molecule, far too high. The methods' agreement is therefore also counted without it."], "members": [{"member": "Hf", "r²SCAN+rVV10": 0.25, "HSE06-D3(BJ)": 0.25, "rev-vdW-DF2": 0.06, "RPBE": -0.93, "ωB97M-V": 0.33}, {"member": "Ti", "note": "Its own record lists a doubt.", "r²SCAN+rVV10": 0.06, "HSE06-D3(BJ)": 0.0, "rev-vdW-DF2": -0.07, "RPBE": -1.12, "ωB97M-V": 0.0}, {"member": "Zr", "r²SCAN+rVV10": 0.25, "HSE06-D3(BJ)": 0.21, "rev-vdW-DF2": 0.06, "RPBE": -0.95, "ωB97M-V": 0.31}], "agreement": {"margin": 0.03, "all methods but RPBE": {"on_each_member's_sign": {"agree": 2, "disagree": 1}, "on_each_pair's_order": {"agree": 2, "disagree": 0, "too_close_to_tell": 1}}, "all methods": {"on_each_member's_sign": {"agree": 0, "disagree": 3}, "on_each_pair's_order": {"agree": 2, "disagree": 0, "too_close_to_tell": 1}}, "HSE06-D3(BJ) against r²SCAN+rVV10": {"on_each_member's_sign": {"agree": 2, "disagree": 0, "too_close_to_tell": 1}, "on_each_pair's_order": {"agree": 2, "disagree": 0, "too_close_to_tell": 1}, "mean_difference": -0.0333, "mean_absolute_difference_as_percent_of_the_mean_size": 17.9, "mean_absolute_difference_in_changes_between_members_as_percent_of_their_mean_size": 31.6}, "rev-vdW-DF2 against r²SCAN+rVV10": {"on_each_member's_sign": {"agree": 2, "disagree": 1}, "on_each_pair's_order": {"agree": 2, "disagree": 0, "too_close_to_tell": 1}, "mean_difference": -0.17, "mean_absolute_difference_as_percent_of_the_mean_size": 91.1, "mean_absolute_difference_in_changes_between_members_as_percent_of_their_mean_size": 31.6}, "ωB97M-V against r²SCAN+rVV10": {"on_each_member's_sign": {"agree": 2, "disagree": 0, "too_close_to_tell": 1}, "on_each_pair's_order": {"agree": 2, "disagree": 0, "too_close_to_tell": 1}, "mean_difference": 0.0267, "mean_absolute_difference_as_percent_of_the_mean_size": 35.7, "mean_absolute_difference_in_changes_between_members_as_percent_of_their_mean_size": 73.7}, "RPBE against r²SCAN+rVV10": {"on_each_member's_sign": {"agree": 0, "disagree": 3}, "on_each_pair's_order": {"agree": 2, "disagree": 0, "too_close_to_tell": 1}, "mean_difference": -1.19, "mean_absolute_difference_as_percent_of_the_mean_size": 635.7, "mean_absolute_difference_in_changes_between_members_as_percent_of_their_mean_size": 10.5}}}]}